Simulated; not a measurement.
{"formula": "Sr2IrSn6", "space_group": "Amm2", "property": "orbital make-up of the electronic states", "method": {"name": "r²SCAN, with Löwdin's projections of the states", "program": "our DFT code", "known_error": "In our tests on 61 crystals, our DFT code and VASP agreed within 0.05 eV on a centre and 1 point on a share nine times in ten, but another choice of orbitals often changes a share by 10 to 60% of itself, and typically moves a centre by 0.1 eV, or by 0.3 for an early metal's d and 0.7 for a metal's p."}, "notes": ["Our DFT code projects the states on free atoms' orbitals, made orthogonal by Löwdin's method, and our own script averages over energy, so counts and shares are approximate.", "A shell's centre is the mean energy of the middle 80% of its filled states, over all its element's atoms, and its marks are the means around their 10% and 90% points. Its count includes its share of the bonds, so a formally empty shell has one too.", "Energies are from the Fermi level, and states are counted down to −12 eV, or −17 for Sn 5s and Sn 5p. A shell may have gaps between its marks, so its centre is a mean and needn't be a level. Weight in a distant band can pull a mark far out, and the centre too.", "Densities of states are of both spins, and are converged to about 5%, except beside narrow peaks and in dips. Those at the Fermi level are averaged over about 0.1 eV, so beside a steep edge they take in its tail.", "The rest of the states lies in shells that aren't named, such as most elements' outer s, or in no orbital, as between the atoms. Most metals' empty p shells aren't projected on, so their neighbours' counts and shares take in part of that weight.", "The empty d shell of Sr is projected on for the shares, and not for the counts.", "The d shell of Sr is wide enough to take in part of the neighbours' states, so its weight at the Fermi level can be too high.", "These states are calculated without spin–orbit coupling, which would split Ir 5d and Sn 5p.", "The remaining notes are on the crystal's structure and ground state.", "r²SCAN puts grey tin, the reference for Sn, about 0.1 eV per atom too far below white tin, the metal (against the real difference in Mehl et al., arXiv:2010.07168). So a metal's formation energy can be about 0.1 eV too high for each Sn atom, as our fit to measured intermetallics also finds, with a wide scatter. That changes its energy above the hull only where elemental Sn is a competing phase."], "values": {"filled_shells": {"Ir 5d": {"electrons_per_atom": 8.3, "centre_eV": -2.44, "lower_mark_eV": -4.3, "upper_mark_eV": -0.8}, "Sn 5s": {"electrons_per_atom": 1.5, "centre_eV": -7.2, "lower_mark_eV": -9.5, "upper_mark_eV": -3.1}, "Sn 5p": {"electrons_per_atom": 2.8, "centre_eV": -2.5, "lower_mark_eV": -6.7, "upper_mark_eV": -0.5}}, "states_at_the_fermi_level_per_eV_per_atom": 0.5, "mean_states_per_eV_per_atom_in_ranges_from_the_fermi_level": {"−1.5 to 0 eV": 0.64, "−0.3 to 0 eV": 0.51, "0 to 0.3 eV": 0.45, "0 to 1.5 eV": 0.35}, "shares_at_the_fermi_level_percent": {"Sn 5p": 56, "Sr 4d": 19, "Ir 5d": 17, "Sn 5s": 4, "the rest": 4}, "states_at_the_fermi_level_per_eV_per_atom_of_its_element": {"Sr 4d": 0.42, "Ir 5d": 0.77, "Sn 5s": 0.03, "Sn 5p": 0.42}}, "structure": {"cell": {"a": 4.601, "b": 4.455, "c": 25.355}, "sites": [["Sr", "2a", 0, 0, 0], ["Sr", "2a", 0, 0, 0.3305], ["Ir", "2b", 0.5, 0, 0.5534], ["Sn", "2a", 0, 0, 0.6082], ["Sn", "2a", 0, 0, 0.7216], ["Sn", "2b", 0.5, 0, 0.1102], ["Sn", "2b", 0.5, 0, 0.2242], ["Sn", "2b", 0.5, 0, 0.4511], ["Sn", "2b", 0.5, 0, 0.8815]], "relaxed_in": "r²SCAN", "starting_structure": "a calculated one from the Alexandria database"}, "ground_state": {"method": "r²SCAN", "program": "our DFT code", "energy_above_hull_meV_per_atom": 97, "magnetic_order": "none"}, "notes_on_the_results": {"notes": ["Within 1.5 eV of the Fermi level the density of states, per eV and atom and averaged over about 0.1 eV, is highest (0.75) at −1.45 eV. Within 1.5 eV of the Fermi level it is lowest (0.27) at +0.80 eV."]}, "run_times": {"this_property": ["Our DFT code, r²SCAN single point with density of states, 2 runs (9 atoms, 8×8×8 k-mesh, 3,150-point k-mesh for the density of states): 84 s to 2.5 min each on 16 vCPUs.", "Of these, the runs added for the analysis of the shells (methods run: r²SCAN) used 40 vCPU-minutes.", "Of these, the runs added for the analysis of the Fermi level (methods run: r²SCAN) used 22 vCPU-minutes.", "A calculation may also rest on runs that weren't added for it."]}}